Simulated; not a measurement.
{"formula": "MnNi4Ge", "space_group": "C2/m", "property": "altermagnetism and spin splitting", "method": {"name": "r²SCAN", "program": "dft", "known_error": "Its classing of a given order agreed with a second analysis for all 137 antiferromagnets in our tests, so it is as sure as the calculated order and structure."}, "notes": ["The remaining notes are on the crystal's structure and ground state.", "r²SCAN can give a metal moments that are too large, or that the real one lacks, and can choose the wrong order."], "structure": {"cell": {"a": 7.982, "b": 3.475, "c": 5.169, "beta": 108.12}, "sites": [["Mn", "2a", 0, 0, 0], ["Ni", "4i", 0.3336, 0, 0.1661], ["Ni", "4i", 0.3342, 0, 0.6655], ["Ge", "2c", 0, 0, 0.5]], "relaxed_in": "r²SCAN", "starting_structure": "a calculated one from the Alexandria database"}, "values": {"is_altermagnet": false, "largest_spin_moment_within_a_sphere_μB": 3.45}, "ground_state": {"method": "r²SCAN", "program": "dft", "energy_above_hull_meV_per_atom": 62, "magnetic_order": "antiferromagnetic"}, "notes_on_the_results": {"notes": ["In the calculated order, spins are parallel out to 3.48 Å, and opposed in all of the Mn–Mn pairs at 4.35 Å and in none at 5.17 Å. The real crystal's pattern can be another.", "It isn't an altermagnet, since a translation takes one spin's atoms to the other's, which makes the two spins' bands the same at every k-point. None of the orders that were searched is one."]}}